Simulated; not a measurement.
{"formula": "AgNi2CoF8", "space_group": "Cmmm", "property": "electronic permittivity and Born charges", "method": {"name": "HSE06 perturbation theory, with the ions held, on the structure from r²SCAN+U (U = 2.4 eV on Ni and 2.3 eV on Co), in its magnetic order", "program": "dft", "known_error": "In our tests of HSE06 on 15 magnetic insulators, beside four in which it gave no value or didn't finish, the electronic permittivity was typically 6% from the measured one, and no crystal's mean error was much over 10%, except in two compounds of Eu, whose values were 20 and 51% too high, but no tested crystal had a moment on a 4d or 5d metal."}, "notes": ["The indices and the reflectance, at normal incidence, hold well below the gap and above the vibrations, and the polarisability is by Clausius and Mossotti's relation. A single permittivity is a mean over directions, and the single index and the reflectance follow from the mean electronic permittivity. The principal indices are listed lowest first, and the birefringence is their spread.", "Tensors have x along a and y in the plane of a and b, and a Born tensor is that of the atom at its site's listed position, with a row for each direction of the field. An element's sites are numbered in the structure's order.", "The structure's stability wasn't tested in HSE06.", "The remaining notes are on the crystal's structure and ground state.", "r²SCAN+U can choose the wrong magnetic order, or give one to a crystal that really has none."], "caution": "Some of these results are doubtful; see the notes after them.", "values": {"electronic_permittivity": 4.48, "refractive_index": 2.12, "principal_refractive_indices": [1.629, 1.748, 2.78], "birefringence": 1.15, "reflectance_below_the_gap": 0.128, "electronic_polarisability_Å3_per_formula_unit": 18.6, "electronic_permittivity_tensor": [[3.06, 0, 0], [0, 2.66, 0], [0, 0, 7.73]], "born_charges_e": [{"site": "Ag", "mean": 2.34, "tensor": [[2.78, 0, 0], [0, 1.89, 0], [0, 0, 2.34]]}, {"site": "Ni", "mean": 2.26, "tensor": [[2.04, 0, 0], [0, 2.39, 0], [0, 0, 2.35]]}, {"site": "Co", "mean": 1.97, "tensor": [[2.43, 0, 0], [0, 2.25, 0], [0, 0, 1.23]]}, {"site": "F1", "mean": -1.1, "tensor": [[-1.91, 0, 0], [0, -0.56, 0], [0, 0, -0.84]]}, {"site": "F2", "mean": -1.22, "tensor": [[-1.55, 0, 0], [0, -0.66, 0], [0, 0, -1.44]]}, {"site": "F3", "mean": -1.05, "tensor": [[-0.59, 0, 0], [0, -1.62, 0.04], [0, -0.67, -0.93]]}]}, "structure": {"cell": {"a": 6.67, "b": 6.694, "c": 6.491}, "sites": [["Ag", "2a", 0, 0, 0], ["Ni", "4l", 0, 0.5, 0.2586], ["Co", "2d", 0, 0, 0.5], ["F", "4g", 0.3169, 0, 0], ["F", "4h", 0.3048, 0, 0.5], ["F", "8n", 0, 0.2067, 0.2769]], "relaxed_in": "r²SCAN+U (U = 2.4 eV on Ni and 2.3 eV on Co)", "starting_structure": "a calculated one from the Alexandria database"}, "ground_state": {"method": "r²SCAN+U", "program": "dft", "energy_above_hull_meV_per_atom": 36, "magnetic_order": "ferrimagnetic"}, "notes_on_the_results": {"notes": ["Where the gap without exact exchange is narrow or closed, as it is here, HSE06's electronic permittivity can be far off.", "The remaining notes are on the crystal's structure and ground state.", "The crystal has moments on Ag, which has no U, and in our tests on such compounds so narrow a gap in r²SCAN+U was typically a seventh of HSE06's."]}, "run_times": {"this_property": ["HSE06 single point (12 atoms, 72 k-points, spin-polarised): 17 min on 16 vCPUs (Intel Xeon).", "HSE06 DFPT permittivity and Born charges with their ground state (12 atoms, 72 k-points, further k-points of its own for the field's response, spin-polarised): 42 min on 32 vCPUs (Intel Xeon).", "Together these used 27 vCPU-hours."]}}